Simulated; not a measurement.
{"formula": "ZrSeSI2", "space_group": "P-1", "property": "band gap", "method": {"name": "HSE06, without phonons or spin–orbit coupling, but for the values that name the coupling", "program": "dft", "known_error": "In our tests on 150 semiconductors to which it gave 1 to 4 eV, HSE06 missed the measured gap by 0.3 eV on average, and was up to about 1 eV too narrow in ionic ones."}, "notes": ["HSE06's band edges were sought on its k-mesh, at points where the ground state's bands lie at or near their edges, and where its own levels pointed to a narrower gap. So a place that symmetry doesn't fix is usually taken from those bands, and is only rough.", "The change that spin–orbit coupling makes to the gap is from HSE06 made self-consistent with it.", "In our tests on 16 gaps under 4 eV, HSE06 with the coupling was 0.2 eV narrower than measured on average, and it can be 1 eV narrower in an ionic crystal.", "Coordinates of k are in the reciprocal axes of the conventional cell."], "values": {"band_gap_eV": 1.99, "gap_type": "indirect", "valence_top_at": "near k = (−0.07, 0.28, 0.52)", "conduction_bottom_at": "near k = (0.15, −0.03, 0.19)", "least_direct_gap_eV": 2.07, "least_direct_gap_at": "near k = (0.15, −0.2, 0.46)", "band_gap_with_spin_orbit_eV": 1.93, "least_direct_gap_with_spin_orbit_eV": 1.99}, "structure": {"cell": {"a": 7.257, "b": 7.277, "c": 8.175, "alpha": 64.94, "beta": 61, "gamma": 60.09}, "sites": [["Zr", "2i", 0.1369, 0.1331, 0.0019], ["Se", "2i", 0.1588, 0.0581, 0.687], ["S", "2i", 0.2896, 0.7758, 0.9033], ["I", "2i", 0.0253, 0.4053, 0.2464], ["I", "2i", 0.4302, 0.8037, 0.2467]], "relaxed_in": "r²SCAN+rVV10", "starting_structure": "a calculated one from the Open Quantum Materials Database"}, "ground_state": {"method": "r²SCAN+rVV10", "program": "dft", "energy_above_hull_meV_per_atom": 11, "band_gap_eV": 1.42, "band_gap_with_spin_orbit_eV": 1.38, "magnetic_order": "none"}, "run_times": {"this_property": ["HSE06 single point with band energies (10 atoms, 60 k-points, bands at 9 k-points): 24 s on 32 vCPUs (AMD EPYC).", "HSE06 single point with band energies (10 atoms, 12 k-points, bands at 4 k-points): 12 s on 16 vCPUs (AMD EPYC).", "HSE06+SOC single point with band energies (10 atoms, 12 k-points, bands at 4 k-points): 88 s on 16 vCPUs (AMD EPYC).", "Together these used 39 vCPU-minutes."]}}